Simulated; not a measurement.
{"formula": "C4H12BN", "space_group": "P-1", "property": "band gap", "method": {"name": "HSE06, without phonons or spin–orbit coupling, but for the values that name the coupling", "program": "dft", "known_error": "In our tests on crystals of molecules or rare-gas atoms, HSE06's gap was 2 to 4.6 eV narrower than our G₀W₀'s and 3.8 narrower than one measured band gap, though 0.3 above one edge of absorption."}, "notes": ["Whether the gap is direct is left open, since the calculated cell is nearly 2 copies of a smaller one, whose bands it folds together."], "structure": {"cell": {"a": 5.178, "b": 5.47, "c": 9.651, "alpha": 80.46, "beta": 85.75, "gamma": 73.31}, "sites": [["C", "2i", 0.0764, 0.2612, 0.3709], ["C", "2i", 0.201, 0.0501, 0.2818], ["C", "2i", 0.2285, 0.6319, 0.6444], ["C", "2i", 0.2987, 0.5249, 0.7981], ["H", "2i", 0.1125, 0.8889, 0.3106], ["H", "2i", 0.1287, 0.183, 0.4803], ["H", "2i", 0.1714, 0.4183, 0.3404], ["H", "2i", 0.1886, 0.6567, 0.0251], ["H", "2i", 0.2273, 0.0025, 0.0722], ["H", "2i", 0.2388, 0.2889, 0.0963], ["H", "2i", 0.2243, 0.3538, 0.8288], ["H", "2i", 0.2645, 0.9242, 0.8716], ["H", "2i", 0.3072, 0.4854, 0.5755], ["H", "2i", 0.3227, 0.7879, 0.6069], ["H", "2i", 0.4189, 0.9763, 0.2941], ["H", "2i", 0.5179, 0.4542, 0.8081], ["B", "2i", 0.172, 0.7383, 0.8993], ["N", "2i", 0.1452, 0.1476, 0.1306]], "relaxed_in": "r²SCAN+rVV10", "starting_structure": "a measured one from the Crystallography Open Database"}, "values": {"band_gap_eV": 6.85, "gap_type": null, "least_direct_gap_eV": null, "band_gap_with_spin_orbit_eV": 6.85}, "ground_state": {"method": "r²SCAN+rVV10", "program": "dft", "energy_above_hull_meV_per_atom": 164, "band_gap_eV": 5.83, "magnetic_order": "none"}, "notes_on_the_results": {"notes": ["Spin–orbit coupling doesn't change the gap in r²SCAN on this structure, and so is taken not to change HSE06's.", "The remaining notes are on the crystal's structure and ground state.", "Its volume ends 8% smaller than in the measured structure from which it began. The calculation leaves out thermal and zero-point expansion."]}, "run_times": {"this_property": ["HSE06 single point with band energies (36 atoms, 24 k-points, bands at 7 k-points): 13 s on 16 vCPUs (AMD EPYC).", "r²SCAN single point, 2 runs (36 atoms): 6 s (40 k-points) and 10 s (168 k-points) on 16 vCPUs (AMD EPYC).", "r²SCAN single point with band energies, 3 runs (36 atoms, 40 k-points): from 7 s (bands at 44 k-points) to 9 s (bands at 145 k-points) on 16 vCPUs (AMD EPYC), summing to 23 s.", "r²SCAN+SOC single point with band energies (36 atoms, 40 k-points, with a search for the band edges over many further k-points): 11 s on 16 vCPUs (AMD EPYC).", "Together these used 17 vCPU-minutes.", "Of these, the runs added for a study of the band edges with spin–orbit coupling (methods run: r²SCAN, r²SCAN+SOC) used 13 vCPU-minutes.", "A calculation may also rest on runs that weren't added for it."]}}